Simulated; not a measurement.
{"formula": "BiScTe3", "space_group": "R3m", "property": "point defect", "of": {"defect": "interstitial H"}, "method": {"name": "DD-RSH-CAM supercell at one k-point, with the atoms held where r²SCAN+rVV10 left them after a search in PBEsol, and corrected for its size", "program": "VASP 6.6.1, with our DFT code for the band gap and the permittivities, our DFT code for the step to the valence-band top, and pydefect 0.10.1 for the correction", "known_error": "Hydrogen's levels were 0.13 eV from measured ones on average in eight semiconductors. Any check of this hybrid's levels against measurement, here or in the notes, used r²SCAN's step from the supercell's highest filled level to the valence-band top. None was repeated with the hybrid's own step, which is used here. That step is calculated in our DFT code, and is taken to be the same in VASP."}, "notes": ["Charges from +1 to −1 were calculated, in a supercell of 50 atoms whose images lie 11.2 Å apart. There, at one mean-value k-point, away from Γ, VASP relaxed eleven defect structures with PBEsol, and then, with r²SCAN+rVV10, the best at each charge that the defect held. A relaxation stops, often at its first step in the second functional, once it is predicted to gain under 4 meV more in the first or 8 meV in the second, and that gain is counted. One that runs out of steps may have up to 50 meV left. The size correction (after Kumagai and Oba) uses a static permittivity of 17 to 43 by axis.", "Only its likeliest places were calculated, so a lower one may have been missed. Only the nearest neighbours are listed, so longer bonds may be left out.", "The remaining notes are on the crystal's structure and ground state.", "Without spin–orbit coupling, the gap in r²SCAN+rVV10 of a compound of Pb, Bi or Po can be far wider than the real one, as it is in PbTe and Bi₂Te₃.", "With spin–orbit coupling a gap in r²SCAN+rVV10 is usually too narrow, so it needn't be nearer the real one than the gap without."], "values": {"host_band_gap_eV": 1.24, "stable_charges": [1, -1], "transition_levels": [{"charges": "+1/-1", "above_valence_band_eV": 0.78, "below_conduction_band_eV": 0.46}]}, "structure": {"cell": {"a": 4.248, "c": 30.965}, "sites": [["Bi", "3a", 0, 0, 0], ["Sc", "3a", 0, 0, 0.2038], ["Te", "3a", 0, 0, 0.3895], ["Te", "3a", 0, 0, 0.5946], ["Te", "3a", 0, 0, 0.8221]], "relaxed_in": "r²SCAN+rVV10", "starting_structure": "a calculated one, made by putting other elements into a structure from the Materials Project or the Crystallography Open Database and relaxing it with the learned potential PET-OMat"}, "ground_state": {"method": "r²SCAN+rVV10", "program": "our DFT code", "energy_above_hull_meV_per_atom": 23, "magnetic_order": "none"}, "notes_on_the_results": {"notes": ["VASP then ran DD-RSH-CAM on three of the defect's structures and on the perfect cell, with the atoms held. Those are the states that were stable in r²SCAN or might become so, and the hybrid hasn't tested any other charge. The valence-band top is the perfect cell's highest level, moved by DD-RSH-CAM's own step from its k-point to the true top, and the gap of 1.2 eV is DD-RSH-CAM's by our DFT code. Spin–orbit coupling is left out, and may narrow that gap by up to about 1 eV. The step from the perfect cell's highest filled level to the valence-band top is 0.48 eV, by two DD-RSH-CAM runs in our DFT code on r²SCAN+rVV10's structures: the perfect supercell at its one k-point, and the crystal's own cell on a k-mesh. Having only one k-point shifts that level, usually downwards through the exact exchange, and counting the step from it cancels that error. DD-RSH-CAM's share of exact exchange falls from 100% at short range to 7% at long range, which is the inverse of the crystal's electronic permittivity, and is half way between at 0.4 Å.", "As the Fermi level rises through the gap, the defect's charge goes from +1 to −1. (+1/−1) lies 0.78 eV above the valence-band top and 0.46 eV below the conduction-band bottom. It takes more than one electron at once (negative U), and there the charge 0 lies 0.20 eV higher.", "Counting from the valence-band top, the study from r²SCAN+rVV10's energies, in HSE06's gap of 1.3 eV, has (+1/−1) at 0.70 eV. That puts (+1/−1) 0.59 eV below HSE06's conduction-band bottom.", "At a charge of +1, it has 1 Te at 1.69 Å. At a charge of −1, it has 1 Sc at 1.84 Å."]}, "run_times": {"this_property": ["Our DFT code, r²SCAN DFPT permittivity and Born charges with their ground state (5 atoms, 169 k-points, further k-points of its own for the field's response): 39 s on 16 vCPUs (AMD EPYC).", "Our DFT code, RPA@r²SCAN dielectric matrix at one q-point with its ground state (5 atoms, 4 k-points, 673 empty bands, 150 eV screening cutoff): 11 s on 16 vCPUs (AMD EPYC).", "Our DFT code, DD-RSH-CAM single point (5 atoms, 100 k-points): 50 s on 16 vCPUs (AMD EPYC).", "Our DFT code, DD-RSH-CAM's screened stand-in single point with band energies (5 atoms, 100 k-points, bands at 3 k-points): 87 s on 16 vCPUs (AMD EPYC).", "Our DFT code, r²SCAN single point, 2 runs (5 atoms): 5 s (64 k-points) and 17 s (338 k-points) on 4 vCPUs (Intel Xeon).", "Our DFT code, r²SCAN single point with band energies, 5 runs (5 atoms): from 4 s (121 k-points, bands at 4 k-points) to 8 s (64 k-points, bands at 49 k-points) on 4 vCPUs, summing to 30 s.", "Our DFT code, HSE06 single point with band energies (5 atoms, 100 k-points, bands at 3 k-points): 93 s on 16 vCPUs (AMD EPYC).", "Our DFT code, r²SCAN DFPT Γ-point phonons, permittivity and Born charges with their ground state (5 atoms, 169 k-points, further k-points of its own for the field's response): 38 s on 16 vCPUs (AMD EPYC).", "pydefect, finite-size charge corrections, 13 runs: 2 to 3 s each on 4 vCPUs, summing to 27 s.", "Our DFT code, DD-RSH-CAM single point of the perfect supercell for the step to the valence-band top (50 atoms, 1 k-point): 38 s on 16 vCPUs (Intel Xeon).", "Our DFT code, DD-RSH-CAM single point with band edges for the step to the valence-band top (5 atoms, 147 k-points): 27 s on 16 vCPUs (Intel Xeon).", "Its runs, timed or not, include those on the perfect crystal, and the semilocal search for the defect's structures."]}}